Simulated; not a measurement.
{"formula": "Sr3La4O9", "space_group": "Cc", "property": "band gap under pressure", "method": {"name": "r²SCAN, from cells of slightly less and more volume with the shape and atoms relaxed, at 0 K", "program": "dft", "known_error": "In our tests of r²SCAN on nine mostly stiff crystals without moments, the gap's dE/d ln V was on average 1.0 eV from the measured one and its dE/dP 7 meV per GPa, though a soft crystal's error per GPa can be many times that."}, "notes": ["The remaining notes are on the crystal's structure and ground state.", "The gap in r²SCAN is typically 20 to 30% too narrow, by our tests."], "caution": "Some of these results are doubtful; see the notes after them.", "structure": {"cell": {"a": 11.781, "b": 7.293, "c": 13.427, "beta": 115.21}, "sites": [["Sr", "4a", 0, 0.0652, 0], ["Sr", "4a", 0.0964, 0.1603, 0.276], ["Sr", "4a", 0.1809, 0.4188, 0.9453], ["La", "4a", 0.0961, 0.3593, 0.6592], ["La", "4a", 0.3056, 0.1249, 0.5674], ["La", "4a", 0.3541, 0.3124, 0.225], ["La", "4a", 0.376, 0.1292, 0.863], ["O", "4a", 0.0643, 0.1377, 0.847], ["O", "4a", 0.0927, 0.2656, 0.4725], ["O", "4a", 0.1281, 0.3467, 0.1071], ["O", "4a", 0.1983, 0.0576, 0.682], ["O", "4a", 0.2924, 0.4299, 0.8196], ["O", "4a", 0.3316, 0.1756, 0.3971], ["O", "4a", 0.3696, 0.1863, 0.0443], ["O", "4a", 0.3823, 0.4195, 0.622], ["O", "4a", 0.481, 0.0244, 0.7516]], "relaxed_in": "r²SCAN", "starting_structure": "a calculated one from the Materials Project"}, "values": {"gap_slope_with_pressure_meV_per_GPa": -8.9, "gap_slope_with_log_volume_eV": 0.88, "least_direct_gap_slope_with_log_volume_eV": 0.66, "hydrostatic_bulk_modulus_GPa": 98.5}, "ground_state": {"method": "r²SCAN", "program": "dft", "energy_above_hull_meV_per_atom": 38, "band_gap_eV": 4.29, "magnetic_order": "none"}, "notes_on_the_results": {"notes": ["With 2% less and more volume (steps of 0.02 in ln V), and the shape and atoms relaxed, the pressure changes by +2.05 and −1.89 GPa, which is a bulk modulus of 98.5 GPa. Each 1% of volume changes a by 0.44%, b by 0.26% and c by 0.31%, and the angles too.", "The r²SCAN gap changes by −19 meV when squeezed and by +16 meV when stretched, so dE/d ln V is 0.88 eV and dE/dP is −8.9 meV per GPa.", "The least direct gap changes by −15 meV when squeezed and by +11 meV when stretched, so its dE/d ln V is 0.66 eV and its dE/dP is −6.7 meV per GPa.", "A slope of under 1 eV in the volume is within the method's error, so even its sign is unsure."]}, "run_times": {"this_property": ["r²SCAN relaxation in a fixed cell, 9 runs (32 atoms, 80 k-points): from 63 s (3 steps) to 2.7 min (6 steps) on 16 vCPUs (AMD EPYC), summing to 15 min.", "r²SCAN single point with band energies, 3 runs (32 atoms, 24 k-points, bands at 34 k-points): 33 to 34 s each on 16 vCPUs (AMD EPYC), summing to 1.7 min.", "Together these used 4.4 vCPU-hours."]}}